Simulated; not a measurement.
{"formula": "K3Ag2FeCl9", "space_group": "C2/m", "property": "magnetic ground state among collinear orders", "method": {"name": "r²SCAN+U+rVV10 (U = 2.5 eV on Fe)", "program": "dft", "known_error": "On oxides and halides with a U in our tests, it told rightly whether a magnet has a net moment or is an antiferromagnet in 158 of 184, missed measured ordered moments by 0.3 μB on average, and gave an order to 10 of 11 that really have none. Its competing phases and elements may have used any of our builds. Put on one zero, their energies agreed within 0.13 meV per atom in nine of ten, but about one magnetic run in fifty ended in another state."}, "notes": ["The moments are spins alone, and a site's is that within a sphere whose radius is about 0.4 of its atom's shortest bond.", "A label such as Cl1 counts that element's sites, in the structure's order.", "The polarisation is averaged over about 0.1 eV."], "caution": "Some of these results are doubtful; see the notes after them.", "values": {"magnetic_order": "ferromagnetic", "kind_of_order_is_decided_in_this_method": true, "net_moment_μB_per_formula_unit": 4.0, "magnetisation_T": 0.12, "site_moments_μB": {"Ag": -0.16, "Fe": 3.97, "Cl1": -0.08, "Cl2": -0.11, "Cl4": 0.07, "Cl3": 0.07}, "spin_polarisation_at_fermi_level_percent": 95, "whole_band_gap_of_the_insulating_spin_eV": 0.81, "list_of_orders_from_another_structure_or_filling": [{"order": "parallel spins", "energy_meV_per_magnetic_atom": 0}, {"order": "spins opposed in 2/3 of the Fe–Fe pairs at 7.09 Å and all at 8.70 Å", "energy_meV_per_magnetic_atom": 74}, {"order": "spins opposed in 2/3 of the Fe–Fe pairs at 7.09 Å and none at 8.70 Å", "energy_meV_per_magnetic_atom": 94}, {"order": "spins opposed in none of the Fe–Fe pairs at 7.09 Å and all at 8.70 Å", "energy_meV_per_magnetic_atom": 102}]}, "structure": {"cell": {"a": 12.213, "b": 6.971, "c": 8.803, "beta": 90.26}, "sites": [["K", "2a", 0, 0, 0], ["K", "4i", 0.3404, 0, 0.6939], ["Ag", "4i", 0.3306, 0, 0.175], ["Fe", "2c", 0, 0, 0.5], ["Cl", "2b", 0, 0.5, 0], ["Cl", "4e", 0.25, 0.25, 0], ["Cl", "4i", 0.1304, 0, 0.3038], ["Cl", "8j", 0.105, 0.2434, 0.6288]], "relaxed_in": "r²SCAN+U+rVV10 (U = 2.5 eV on Fe)", "starting_structure": "a calculated one from the Alexandria database"}, "ground_state": {"method": "r²SCAN+U+rVV10", "program": "dft", "energy_above_hull_meV_per_atom": 21}, "notes_on_the_results": {"notes": ["By their coarse meshes of k-points, the list's energies can be several meV off.", "The runs in the list of orders had another structure, spin state or filling of the orbitals than the ground state, so their energies don't measure the coupling of its spins.", "The crystal's relaxation began in space group P-3m1 with 15 atoms in the primitive cell, and didn't keep that symmetry.", "The pairs that Cl bridges at over 140° are Ag–Cl–Fe at 4.96 Å (158 to 163°), all opposed; and Ag–Cl–Ag at 5.05 Å (180°) and 5.17 Å (180°), all parallel.", "This is the lowest state found from 11 collinear starts. The list's distances and energies, per Fe, are from rougher runs with fewer k-points, on the structure to which parallel spins first relaxed. With the two compared states relaxed and with the full k-points, the best other state lies 40 meV per Fe higher. The list leaves out the state without moments, which lies at +2813.", "Parallel spins gain 54 meV per Fe on leaving the crystal's symmetry, under which the electrons share a degenerate level's orbitals equally. That comes from filling some of those orbitals rather than others, together with the distortion, and mostly from the filling if the atoms hardly move.", "The electrons with a U may settle in several states, and this is the lowest that a search found in this cell.", "It is a half-metal, with its gap in the minority spin. The polarisation's average reaches an edge of that gap, so the polarisation isn't a half-metal's 100% in the other spin, and the crystal may only be near one.", "The crystal comes out as a metal with its U, which suits insulators: a U favours moments, and an order of charges or orbitals that would open a gap can be missed."]}}